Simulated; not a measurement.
{"formula": "YAgAu2", "space_group": "Fm-3m", "property": "optical response and colour of a metal", "method": {"name": "r²SCAN", "program": "dft", "known_error": "In our tests on 21 metals, its reflectance near 633 nm missed the measured one by 4 percentage points in the median, but by 19 to 28 in copper, TiN and AuAl₂, and in an earlier test by 38 in VN."}, "notes": ["The spectrum is that of independent particles, without local fields or spin–orbit coupling. The free electrons' damping isn't calculated, but taken as 0.1 eV. The transitions between bands are smeared by 0.1 eV, and their lifetimes, which would smooth peaks and dips, are left out.", "A reflectance is a flat surface's at normal incidence, and the colour is that of its mirror reflection in daylight. They and ε are means over polarisations. The film is free-standing and has that mean ε, and the sunlight is AM1.5G. The sphere is far smaller than the wavelength, and a value for a range is a mean over photon energy.", "r²SCAN puts the filled d bands of Ag and Au too high, so any transitions from them begin too low, in a true metal by some tenths of an eV.", "The lowest plasmon is taken as the first energy at which ε₁ rises through zero with an ε₂ under 2, or under 5 if that zero is sharp. The strongest peak of energy loss can lie far higher."], "structure": {"cell": {"a": 6.864}, "sites": [["Y", "4a", 0, 0, 0], ["Ag", "4b", 0.5, 0.5, 0.5], ["Au", "8c", 0.25, 0.25, 0.25]], "relaxed_in": "r²SCAN", "starting_structure": "a calculated one from the Alexandria database"}, "values": {"unscreened_plasma_energy_of_free_electrons_eV": 6.39, "lowest_plasmon_eV": 7.35, "interband_onset_eV": null, "reflectance_percent": {"450 nm": 54, "550 nm": 77, "633 nm": 81, "650 nm": 82}, "permittivity_at_633_nm": {"ε1": -15, "ε2": 7.1}, "interband_ε2": {"0.5 eV": 36, "0.75 eV": 44, "1 eV": 57, "1.25 eV": 29, "1.5 eV": 15, "2 eV": 6.2, "3 eV": 3.6, "5 eV": 6.8}, "plasmonic_quality_−ε1/ε2_at_633_nm": 2.1, "colour_CIELAB": {"L*": 90, "a*": -5, "b*": 20, "C*": 20}, "sunlight_absorbed_by_an_opaque_piece_percent": 25, "daylight_through_a_10_nm_film_percent": 48, "absorption_of_a_small_sphere_in_water_um2_per_um3": {"400 to 700 nm": 40, "700 to 1350 nm": 2.4}, "mean_interband_ε2_from_800_to_2500_nm": 38}, "ground_state": {"method": "r²SCAN", "program": "dft", "energy_above_hull_meV_per_atom": 55, "magnetic_order": "none"}, "notes_on_the_results": {"notes": ["The mean ε₁ first rises through zero at 3.02 eV, but with an ε₂ of 3.9 that is too damped to count as a plasmon. With such a loss a zero counts only if its width is under a fifth of its energy, and this one's width is 1.29 eV. The lowest zero that is sharp, or has little loss, is the plasmon at 7.35 eV.", "Up to 8 eV, the mean ε₂ of the transitions between bands has local peaks of 57 at 1.0 eV, 8.3 at 4.0 eV and 5.3 at 6.8 eV. It is already over 1 at 0.3 eV, the lowest energy that is looked at, so no onset is given. A clear window, in which it stays under 1 just above the plasmon, is looked for only where the plasmon lies under 5 eV.", "Between 0.5 and 5 eV, a small sphere of it in water absorbs with its most prominent peak at 2.74 eV, where its cross-section for each volume is 95 μm² per μm³ and ε is −3.2 + 3.1i. The sphere's plasmon needs ε₁ near −3.5 and a small ε₂."]}, "run_times": {"this_property": ["r²SCAN single point with independent-particle optics (4 atoms, 9×9×9 k-mesh, 65 bands, k·p interpolation between the k-points): 26 s on 4 vCPUs (Intel Xeon)."]}}